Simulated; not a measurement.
{"material": "amorphous ScTaO₄ on 4H-SiC", "family": "amorphous insulators on GaN and silicon carbide", "design": {"channel": "4H-SiC", "host": "Sc", "guest": "Ta", "share": 0.5, "nitrogen": 0}, "what": "band alignment of amorphous ScTaO₄ on 4H-SiC(0001)", "method": "The line-up is the mean of 10 stacks in r²SCAN, and the insulator's edges are the median of 6 vibrating cells in dielectric-dependent PBE0. All were quenched with the learned potential PET-MAD. The channel's edges are HSE06's, with spin–orbit coupling. The code is our DFT code, but for the channel's lattice and spin–orbit shift and the permittivity, which are VASP's. The interfaces are abrupt, with no interlayer. A stack has a gap if r²SCAN gives it over 0.3 eV at its one k-point. The others are averaged in, and the barriers are unsound if they are the majority. The optical permittivity is from r²SCAN in VASP.", "check_against_measurements": {"summary": "Barriers for holes were compared with 18 photoemission values from three groups, mostly of simple oxides on GaN. A change of insulator within one group's values was 0.63 eV off, against 1.03 eV for predicting no change, but among the metal oxides alone it was hardly better than predicting no change. Barriers for electrons failed the same check (1.6 eV off, no better than no change), and oxynitrides, the interface's own dipole and the other properties are unchecked.", "properties": {"barrier for holes": {"bar": "missed, with an error in a change of 0.63 eV, where 0.5 was allowed and predicting no change gives 1.03", "least_change_taken_as_resolved": "0.65 eV"}}, "failed": {"barrier for electrons": "an error in a change of 1.63 eV, against a bar of 0.50 and 1.60 for predicting no change"}}, "known_limit": "Against 12 measured cases on GaN and SiC, ten of this method's conduction edges were within about 0.8 eV, as often high as low. MgO's was about 3 eV too low, and that of an oxide of Al and Ti 1.5 eV too high. So a change in the barrier for electrons between insulators was no better than predicting none.", "caveats": ["By our own rule, a cell is partly crystallised if its cations' strongest Bragg peak is over half a perfect crystal's. Glassy ones have 0.15 to 0.4 of it, and some lie between.", "The hybrid's gaps of these glasses can miss those of real films by about 2 eV either way. Silica's is 9.9 eV against a measured 8.9 (Afanas'ev and Stesmans, 2000), and MgO's barriers on GaN are 2.3 eV for holes and 0.1 for electrons, against a measured 1.2 and 2.8 (Supardan and colleagues, 2019)."], "percent_of_stacks_with_a_gap": 100.0, "channel_gap_ev": 3.137, "values": {"electron_barrier_ev": 0.442, "hole_barrier_ev": 2.164, "insulator_gap_ev": 5.743, "density_g_cm3": 5.611, "optical_permittivity": 3.879}, "standard_errors_of_sampling": {"electron_barrier_ev": 0.104, "hole_barrier_ev": 0.096, "insulator_gap_ev": 0.099, "density_g_cm3": 0.058, "optical_permittivity": 0.041}, "partly_crystallised_but_counted_with_the_rest": {"stacks": "0 of 10", "cells_of_the_glass": "0 of 6"}, "definitions": "The barrier for holes is the channel's valence edge less the insulator's, and that for electrons is the insulator's conduction edge less the channel's. By our own rule, the glass's valence edge passes over one filled level for every 20 anions, which in oxides usually puts it 0.2 to 0.7 eV under the highest, and with nitrogen can put it further. Its conduction edge passes over up to as many empty levels that are spread over fewer than ten atoms.", "run_times": ["r²SCAN and HSE06 on the channel's crystal in our DFT code (8 atoms): 8 s on 16 vCPUs (Intel Xeon).", "melt, quench and vibrations of the glass with PET-MAD, 6 runs (102 atoms): 1,487 to 1,581 s each on 4 vCPUs (AMD EPYC).", "r²SCAN relaxation of the glass in our DFT code, 6 runs (102 atoms): 207 to 460 s each on 16 vCPUs (AMD EPYC).", "levels of the glass in our DFT code, once with HSE06 and twice with dielectric-dependent PBE0, 6 runs (102 atoms): 228 to 411 s each on 16 vCPUs (AMD EPYC).", "melt and quench of the insulator on the channel with PET-MAD, 10 runs (276 atoms): 1,084 to 2,004 s each on 16 vCPUs (AMD EPYC).", "r²SCAN relaxation of the stack in our DFT code, 10 runs (372 atoms): 209 to 361 s each on 16 vCPUs (AMD EPYC)."]}